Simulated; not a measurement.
{"formula": "Ca2YPaN4", "space_group": "P2/m", "property": "electric field gradients and quadrupole couplings", "method": {"name": "r²SCAN", "program": "dft", "known_error": "In our tests on 74 crystals, 83 quadrupole couplings of various elements lay typically 10% from the measured ones, and within 25% four times in five, though small ones can be far off."}, "notes": ["The gradients are for atoms at rest. Vzz is the tensor's principal value of largest size. A coupling is the size of eQVzz/h, for the isotope's tabulated quadrupole moment Q (Stone, IAEA, INDC(NDS)-0833, 2021). A site's number counts its element's sites in the structure's order. The gradients are calculated with harder PAW data than usual, which can change the gradients at elements other than Pa by about a tenth.", "Spin–orbit coupling is left out, which can move the gradients at and beside Pa. In our tests it moved some heavy elements' by next to nothing, and Bi's in Bi₂Se₃ by over half.", "The remaining notes are on the crystal's structure and ground state.", "Few compounds of Pa have been made, so a missing competing phase is likelier than usual.", "The gap in r²SCAN is typically 20 to 30% too narrow, by our tests.", "With spin–orbit coupling a gap in r²SCAN is usually too narrow, so it needn't be nearer the real one than the gap without."], "values": {"sites": {"Ca1": {"Vzz_1e21_V_per_m2": -1.1, "asymmetry": 0.46, "isotope": "43Ca", "quadrupole_coupling_size_MHz": 1.09, "highest_NQR_line_MHz": 0.228}, "Ca2": {"Vzz_1e21_V_per_m2": -1.86, "asymmetry": 0.42, "isotope": "43Ca", "quadrupole_coupling_size_MHz": 1.83, "highest_NQR_line_MHz": 0.385}, "Y": {"Vzz_1e21_V_per_m2": 5.44, "asymmetry": 0.67}, "Pa": {"Vzz_1e21_V_per_m2": 31.0, "asymmetry": 0.07, "Vzz_axis": "at 72° to its shortest bond (to N)"}, "N1": {"Vzz_1e21_V_per_m2": -0.84, "asymmetry": 0.63, "isotope": "14N", "quadrupole_coupling_size_MHz": 0.415, "highest_NQR_line_MHz": 0.377}, "N2": {"Vzz_1e21_V_per_m2": 0.85, "asymmetry": 0.13, "isotope": "14N", "quadrupole_coupling_size_MHz": 0.42, "highest_NQR_line_MHz": 0.329}}}, "structure": {"cell": {"a": 6.028, "b": 3.54, "c": 6.029, "beta": 109.02}, "sites": [["Ca", "1a", 0, 0, 0], ["Ca", "1e", 0.5, 0.5, 0], ["Y", "1f", 0, 0.5, 0.5], ["Pa", "1g", 0.5, 0, 0.5], ["N", "2m", 0.2573, 0, 0.7187], ["N", "2n", 0.2694, 0.5, 0.2797]], "relaxed_in": "r²SCAN", "starting_structure": "a calculated one from the Alexandria database"}, "ground_state": {"method": "r²SCAN", "program": "dft", "energy_above_hull_meV_per_atom": 11, "magnetic_order": "none"}, "run_times": {"this_property": ["r²SCAN single point with electric field gradients (8 atoms, 324 k-points, 800 eV cutoff): 62 s on 4 vCPUs (Intel Xeon)."]}}